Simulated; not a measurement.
{"formula": "MnPd4Au", "space_group": "Cmmm", "property": "electric field gradients and quadrupole couplings", "method": {"name": "r²SCAN", "program": "our DFT code", "known_error": "These runs use our DFT code's usual PAW data, as the ground state did."}, "notes": ["The gradients are for atoms at rest. Vzz is the tensor's principal value of largest size. A coupling is the size of eQVzz/h, for the isotope's tabulated quadrupole moment Q (Stone, IAEA, INDC(NDS)-0833, 2021). A site's number counts its element's sites in the structure's order.", "Spin–orbit coupling is left out, which can move the gradients at and beside Au. In our tests it moved some heavy elements' by next to nothing, and Bi's in Bi₂Se₃ by over half.", "The gradients are those of the magnetic state, whose order, uneven filling of the orbitals or slight distortion can give a site a gradient or an asymmetry that the structure's symmetry forbids. Where it makes a site's atoms differ, the largest is given. An NQR line leaves out the hyperfine field of that order, which would split it.", "The remaining notes are on the crystal's structure and ground state.", "r²SCAN can give a metal moments that are too large, or that the real one lacks, and can choose the wrong order."], "caution": "Some of these results are doubtful; see the notes after them.", "values": {"sites": {"Mn": {"Vzz_1e21_V_per_m2": 0.42, "asymmetry": 0.94, "isotope": "55Mn", "quadrupole_coupling_size_MHz": 3.39, "highest_NQR_line_MHz": 0.905}, "Pd1": {"Vzz_1e21_V_per_m2": -1.43, "asymmetry": 0.75, "isotope": "105Pd", "quadrupole_coupling_size_MHz": 22.8, "highest_NQR_line_MHz": 6.28}, "Pd2": {"Vzz_1e21_V_per_m2": -1.45, "asymmetry": 0.54, "isotope": "105Pd", "quadrupole_coupling_size_MHz": 23.1, "highest_NQR_line_MHz": 6.61}, "Au": {"Vzz_1e21_V_per_m2": -9.71, "asymmetry": 0.25, "Vzz_axis": "along b", "isotope": "197Au", "quadrupole_coupling_size_MHz": 128, "highest_NQR_line_MHz": 64.9}}}, "structure": {"cell": {"a": 3.947, "b": 11.729, "c": 3.967}, "sites": [["Mn", "2a", 0, 0, 0], ["Pd", "4i", 0, 0.3347, 0], ["Pd", "4j", 0, 0.167, 0.5], ["Au", "2c", 0.5, 0, 0.5]], "relaxed_in": "r²SCAN", "starting_structure": "a guess, made by putting other elements into another crystal's structure, and relaxing or resizing it with learned potentials"}, "ground_state": {"method": "r²SCAN", "program": "our DFT code", "energy_above_hull_meV_per_atom": 4, "magnetic_order": "antiferromagnetic"}, "notes_on_the_results": {"notes": ["By Löwdin's projections in our DFT code, Au's d orbitals hold 9.70 electrons, and dxy + dx²−y² − (dxz + dyz)/2 − dz² is 0.00, with z along the axis of Vzz. These counts move charge from anions to cations, so they compare only between sites with like neighbours, and to about 0.03 electron. A positive imbalance makes Vzz more positive, but uneven p orbitals, which aren't counted, often outweigh it.", "The gradient at Pd1 and Pd2 is what is left of large parts that cancel. In our repeats of gradients over 0.3 × 10²¹ V/m² that passed our other checks, our DFT code's and VASP's sizes differed by over a quarter at 3 of 36 sites of Pd.", "The gradient at Au is less sure than the known error says. Those of linear gold(I) were 11 to 38% too small, and those of square-planar gold(III) up to 1.9 mm/s off, most of all where the measured one is near zero.", "At Mn, Pd1 and Pd2, a coarser mesh of k-points may change the gradient by up to a quarter, or by 0.04 × 10²¹ V/m² where it is small.", "Where the asymmetry is near 1, Vzz's sign and axis say little."]}, "run_times": {"this_property": ["Our DFT code, r²SCAN single point with electric field gradients, 2 runs (12 atoms, 1,024 k-points, spin-polarised): 68 to 76 s each on 16 vCPUs (Intel Xeon).", "Our DFT code, r²SCAN search for the lowest filling of the orbitals with electric field gradients (12 atoms, 1,024 k-points, spin-polarised): 2.0 min on 16 vCPUs (Intel Xeon).", "Our DFT code, r²SCAN single point with electric field gradients on a coarser k-mesh as a check (12 atoms, 540 k-points, spin-polarised): 4.3 min on 4 vCPUs (Intel Xeon).", "Our DFT code, r²SCAN single point (12 atoms, 540 k-points, spin-polarised): 35 s on 16 vCPUs (AMD EPYC).", "Together these used 96 vCPU-minutes."]}}